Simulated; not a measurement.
{"formula": "AsO2", "space_group": "P-1", "property": "one free layer's structure and bands, and the energy to peel it off the crystal", "method": {"name": "r²SCAN+rVV10, with HSE06 for the gap that is marked so", "program": "dft", "known_error": "In our tests its exfoliation energies lay within the wide scatter of measurements for three crystals and 35% under the one measurement for a fourth, the gaps of 11 monolayers were on average a fifth narrower than tunnelling spectra give on a substrate (which itself narrows them), and the ionisation energies of three dichalcogenides were within 0.15 eV of the usual values on a substrate, so that with the narrow gaps their affinities came out 0.4 to 0.6 eV too large, while wide-gap BN's ionisation energy was 1.5 eV too small. Those tests were all without HSE06."}, "notes": ["Here k is in the reciprocal vectors of the layer's cell.", "The layer's values leave out spin–orbit coupling.", "The layer was relaxed with about 14 Å of vacuum between its images, keeping its symmetry, and wasn't tested for distortions or unstable vibrations. Its cell is converged to about 0.3% by its stress, with any steps made between relaxations in fixed cells.", "The space group and the ground state are the bulk crystal's, as are the sizes of the errors in the later notes, though their warnings about the method hold for the layer too.", "The remaining notes are on the crystal's structure and ground state.", "The gap in r²SCAN+rVV10 is typically 20 to 30% too narrow, by our tests."], "caution": "Some of these results are doubtful; see the notes after them.", "structure": {"free_layer": {"layer_group_in_its_standard_setting": "p-1", "cell": {"a": 4.589, "b": 6.811, "gamma": 103.99}, "columns": ["element", "x", "y", "height_Å"], "atoms": [["As", 0.3661, 0.0886, -1.836], ["As", 0.9427, 0.2937, -0.092], ["As", 0.0573, 0.7063, 0.092], ["As", 0.6339, 0.9114, 1.836], ["O", 0.2148, 0.8299, -1.35], ["O", 0.7391, 0.1107, -1.277], ["O", 0.8587, 0.493, -0.991], ["O", 0.2779, 0.2296, -0.433], ["O", 0.722, 0.7704, 0.433], ["O", 0.1413, 0.507, 0.991], ["O", 0.2609, 0.8893, 1.277], ["O", 0.7852, 0.1701, 1.35]], "relaxed_in": "r²SCAN+rVV10"}, "bulk_crystal": {"cell": {"a": 4.576, "b": 5.584, "c": 6.851, "alpha": 107.8, "beta": 105.63, "gamma": 94.79}, "sites": [["As", "2i", 0.0489, 0.1506, 0.2959], ["As", "2i", 0.4511, 0.507, 0.7943], ["O", "2i", 0.1939, 0.4294, 0.2391], ["O", "2i", 0.2454, 0.2274, 0.5808], ["O", "2i", 0.2846, 0.7229, 0.6703], ["O", "2i", 0.4291, 0.702, 0.0469]], "relaxed_in": "r²SCAN+rVV10", "starting_structure": "a calculated one from the Alexandria database"}}, "values": {"exfoliation_energy_meV_per_Å2": 22.0, "exfoliation_energy_meV_per_atom": 55, "layer_band_gap_eV": 4.15, "layer_gap_is_direct": false, "layer_least_direct_gap_eV": 4.25, "layer_valence_top_at": "a point near k = (0.04, −0.33)", "layer_conduction_bottom_at": "a point near k = (0.38, −0.48)", "layer_band_gap_hse06_eV": 5.15, "layer_ionisation_energy_eV": 7.05, "layer_electron_affinity_eV": 2.9, "layer_magnetic_order": "none", "layer_thickness_between_outermost_nuclei_Å": 3.67, "layer_strain_when_freed_percent": {"least": -1.3, "greatest": 1.8}, "layer_spacing_in_the_crystal_Å": 5.23, "shortest_contact_between_layers_Å": 2.87}, "ground_state": {"method": "r²SCAN+rVV10", "program": "dft", "energy_above_hull_meV_per_atom": 21, "magnetic_order": "none"}, "notes_on_the_results": {"notes": ["Where the edges lie is less sure than the gap, since other valleys may come close.", "In HSE06, by the DFT code, at the same positions and without spin–orbit coupling, the layer's gap is 5.15 eV, indirect by 0.12 eV. The crystal's gap in HSE06 is 4.69 eV.", "The shortest contact between the crystal's layers is As–O, which may be partly a chemical bond, unlike those in the van der Waals crystals of our tests.", "The remaining notes are on the crystal's structure and ground state.", "The crystal lies 21 meV per atom above another structure of this formula, a measured one (COD 9007637) in space group Pnma."]}, "run_times": {"this_property": ["r²SCAN+rVV10 single point, 9 runs (12 atoms, 120 k-points): 6 to 10 s each on 16 vCPUs (AMD EPYC), summing to 65 s.", "r²SCAN+rVV10 single point, 2 runs (12 atoms, 20 k-points, cell with vacuum): 14 to 19 s each on 4 vCPUs (AMD EPYC).", "r²SCAN+rVV10 relaxation in a fixed cell, 5 runs (12 atoms, 20 k-points, cell with vacuum): from 9 s to 13 s (both of those: 7 steps) on 16 vCPUs (AMD EPYC), summing to 55 s.", "r²SCAN+rVV10 single point with band energies, 3 runs (12 atoms, 20 k-points, cell with vacuum): from 8 s (bands at 17 k-points) to 14 s (bands at 80 k-points) on 16 vCPUs (AMD EPYC), summing to 33 s.", "HSE06 single point with band energies, 2 runs (12 atoms, bands at 3 k-points): 14 s (12 k-points, cell with vacuum) and 14 s (36 k-points) on 16 vCPUs (AMD EPYC).", "Together these used 50 vCPU-minutes."]}}